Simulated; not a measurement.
{"formula": "Pd3Sn2P", "space_group": "Cmc2_1", "property": "plasma frequency and Fermi velocity", "method": {"name": "r²SCAN", "program": "The DFT code and BoltzTraP2 26.3.1", "known_error": "In our tests on 28 metals, its plasma frequencies missed the measured ones by 13% in the median and were mostly too high, most of all in the magnets Fe and FeSn, at 1.7 and 2.6 times the measured."}, "notes": ["BoltzTraP2 interpolated the bands from 1096 irreducible k-points. The sums over the Fermi surface are at 300 K, without spin–orbit coupling. The plasma frequency is Drude's, unscreened. All electrons are taken to have one mean free path λ, which isn't calculated. Correlations that make electrons heavier are left out."], "values": {"plasma_frequency_eV": 3.74, "rms_fermi_velocity_1e5_m_per_s": 5.74, "resistivity_times_mean_free_path_1e-16_ohm_m2": 21.9, "lowest_plasma_frequency_eV": 3.63, "highest_plasma_frequency_eV": 3.95, "resistivity_times_mean_free_path_along_best_axis_1e-16_ohm_m2": 20.5, "resistivity_times_mean_free_path_along_worst_axis_1e-16_ohm_m2": 22.8}, "structure": {"cell": {"a": 11.59, "b": 6.722, "c": 5.612}, "sites": [["Pd", "4a", 0, 0.0501, 0], ["Pd", "8b", 0.1239, 0.4528, 0.0163], ["Sn", "8b", 0.1763, 0.1683, 0.7007], ["P", "4a", 0, 0.2977, 0.3107]], "relaxed_in": "r²SCAN", "starting_structure": "a calculated one from the Alexandria database"}, "ground_state": {"method": "r²SCAN", "program": "dft", "energy_above_hull_meV_per_atom": 41, "magnetic_order": "none"}, "notes_on_the_results": {"notes": ["The plasma frequency is 3.95 eV along b, 3.65 along c and 3.63 along a, with a root mean square of 3.74. On their own k-mesh, these sums have 0.30 states per eV and atom at the Fermi level.", "The resistivity times λ is 20.5 × 10⁻¹⁶ Ω m² along b, 22.7 along c and 22.8 along a, with a harmonic mean of 21.9."]}, "run_times": {"this_property": ["r²SCAN single point with band energies, 7 runs (12 atoms, 192 k-points): from 17 s (bands at 68 k-points) to 62 s (bands at 1,096 k-points) on 16 vCPUs (AMD EPYC), summing to 4.3 min.", "BoltzTraP2, band interpolation and Boltzmann transport, 4 runs (12 atoms): from 5 s (5 bands, 68 irreducible k-points) to 13 s (6 bands, 1,096 irreducible k-points) on 4 vCPUs (AMD EPYC), summing to 30 s.", "Together these used 71 vCPU-minutes."]}}